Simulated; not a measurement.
{"formula": "LaYPt2Ga2", "space_group": "P-3m1", "property": "plasma frequency and Fermi velocity", "method": {"name": "r²SCAN", "program": "The DFT code and BoltzTraP2 26.3.1", "known_error": "In our tests on 28 metals, its plasma frequencies missed the measured ones by 13% in the median and were mostly too high, most of all in the magnets Fe and FeSn, at 1.7 and 2.6 times the measured."}, "notes": ["BoltzTraP2 interpolated the bands from 523 irreducible k-points. The sums over the Fermi surface are at 300 K, without spin–orbit coupling. The plasma frequency is Drude's, unscreened. All electrons are taken to have one mean free path λ, which isn't calculated. Correlations that make electrons heavier are left out."], "values": {"plasma_frequency_eV": 4.19, "rms_fermi_velocity_1e5_m_per_s": 4.66, "resistivity_times_mean_free_path_1e-16_ohm_m2": 13.8, "lowest_plasma_frequency_eV": 4.04, "highest_plasma_frequency_eV": 4.26, "resistivity_times_mean_free_path_along_best_axis_1e-16_ohm_m2": 12.9, "resistivity_times_mean_free_path_along_worst_axis_1e-16_ohm_m2": 14.3}, "structure": {"cell": {"a": 4.456, "c": 7.411}, "sites": [["La", "1a", 0, 0, 0], ["Y", "1b", 0, 0, 0.5], ["Pt", "2d", "1/3", "2/3", 0.2783], ["Ga", "2d", "1/3", "2/3", 0.7213]], "relaxed_in": "r²SCAN", "starting_structure": "a calculated one from the Alexandria database"}, "ground_state": {"method": "r²SCAN", "program": "dft", "energy_above_hull_meV_per_atom": 25, "magnetic_order": "none"}, "notes_on_the_results": {"notes": ["The plasma frequency is 4.26 eV in the ab plane and 4.04 along c, with a root mean square of 4.19. On their own k-mesh, these sums have 0.66 states per eV and atom at the Fermi level.", "The resistivity times λ is 14.3 × 10⁻¹⁶ Ω m² in the ab plane and 12.9 along c, with a harmonic mean of 13.8."]}, "run_times": {"this_property": ["r²SCAN single point with band energies, 2 runs (6 atoms, 450 k-points): 13 s (bands at 82 k-points) and 21 s (bands at 202 k-points) on 4 vCPUs (AMD EPYC).", "r²SCAN single point with band energies, 3 runs (6 atoms, 450 k-points): from 10 s (bands at 523 k-points) to 13 s (bands at 320 k-points) on 16 vCPUs (AMD EPYC), summing to 35 s.", "BoltzTraP2, band interpolation and Boltzmann transport, 3 runs (6 atoms, 5 bands): from 5 s (82 irreducible k-points) to 11 s (523 irreducible k-points) on 4 vCPUs (AMD EPYC), summing to 22 s.", "Together these used 13 vCPU-minutes."]}}